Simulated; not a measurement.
{"material": "amorphous SiO₂/largely crystalline HfO₂ with an oxide layer of B", "family": "dipole layers between amorphous silica and largely crystalline hafnia", "design": {"dopant": "B", "codopant": null, "share": 50}, "added_cations_1e14_per_cm2": {"B": 7.26}, "method": "Learned potentials made this structure. NEP89 quenched the two films, and PET-MAD relaxed them, and then, with every mass set to 25 u, melted the middle of the stack at 5000 K, held it at 3200 K for 4.5 ps, cooled it to 1400 K in 9 ps and then to 100 K, and relaxed it. r²SCAN at 500 eV (PAW, Γ point, dipole correction) then relaxed it for up to 12 steps, towards 0.12 eV/Å. Atoms tagged 0 stayed where the potentials put them, and those tagged 2 moved as one body. A threshold shift is the vacuum step of a blank, which is the same stack with a layer of HfO₂, less this stack's.", "check_against_measurements": "This method missed its check: for six elements, differences between mean shifts were 0.32 V off, where 0.25 was allowed and predicting no change gives 0.44. That supports a large change's direction, and not its size. The other quantities are unchecked. No measured shift was compared for B.", "limits": "There is no silicon channel, gate metal or fixed charge, and the layer was put at the interface by hand. The potentials have no explicit long-range electrostatics. PET-MAD's energies favour large dipoles more than r²SCAN's do, so it probably exaggerates differences between layers. The slab's free faces can set its gap.", "note": "This is one small glass. Its step scatters by about 0.8 V from glass to glass, so only the mean of many is a prediction. A state's shares are as the DFT code divides it among the atoms, and another division would give other shares.", "caution": "Some of these results are doubtful; see the notes after them.", "zero_of_the_shifts": "The blank only adds HfO₂ to HfO₂, which should shift nothing, yet its vacuum step lies 0.26 ± 0.05 V from that of the stack with no layer, for an unknown cause. So the zero of these shifts is unsure by about that much, and those from the blank were mostly more negative than the measured ones. This layer's mean shift is negative from the blank and positive from the stack with no layer, so the calculation doesn't show which way it moves a threshold.", "threshold_shift_of_all_cells_V": {"mean": -0.07, "standard_error": 0.08, "cells": 127, "mean_from_the_stack_with_no_layer": 0.189}, "r2SCAN": {"vacuum_step_hafnia_less_silica_eV": -1.932, "slab_gap_eV": 4.311, "highest_filled_state_shares": {"Si": 0.01, "O": 0.93, "Hf": 0.04, "B": 0.02}, "lowest_empty_state_shares": {"Si": 0.0, "O": 0.39, "Hf": 0.61, "B": 0.0}, "threshold_shift_V": 0.331, "largest_force_left_eV_per_angstrom": 0.112, "dopants": {"B": {"effective_coordination_number": 2.98, "oxygen_bond_angstrom": 1.372, "share_of_its_oxygens_on_Si": 0.14, "share_of_its_oxygens_on_Hf": 0.71}}, "Si_O_Si_bridges": 46, "oxygens_on_one_Si": 4, "O_O_bonds": 0}, "structure_from_the_learned_potentials": {"cell_angstrom": [10.5, 10.5, 29.0], "elements": "Si Si Si Si O Si O O O O O O O O Si O Si O O O O Si Si O Si O Si Si O Si O Si O O Si O O Si Si O Si O O O Si O Si O O O O O O O O Si O O O Si O O O O O O Si O O O Si O O O O Hf Hf Hf O O Hf O Hf O Hf O O Hf O O Hf Hf O O Hf Hf O O Hf Hf O O O O Hf O O Hf O Hf O O Hf O O O O O O O Hf O O O O Hf Hf O O O O O Hf Hf O O O O O O O O Hf Hf O B B O O O O O B B B B O B O B O O O O", "tags": "10110101010010101001100110010000001010010001110011011111001011010101111012222222211112211112212111111122111221212121221211121121221112221212222211111111111111111111", "positions_angstrom": [[5.615, 9.86, 11.825], [0.029, 0.477, 6.475], [4.062, 1.731, 11.753], [1.418, 1.105, 10.155], [0.359, 4.674, 5.835], [9.463, 2.675, 11.359], [9.82, 3.483, 7.857], [8.737, 1.36, 11.973], [0.684, 6.24, 8.045], [7.15, 9.808, 12.245], [0.181, 1.954, 5.823], [3.672, 9.9, 8.127], [9.902, 7.592, 10.295], [10.15, 7.222, 5.846], [4.582, 3.846, 9.785], [7.643, 7.976, 5.924], [10.268, 6.243, 9.409], [6.54, 6.491, 7.722], [8.519, 3.264, 5.555], [5.381, 10.223, 10.241], [2.619, 8.787, 13.283], [5.299, 6.483, 8.734], [2.772, 0.63, 7.525], [3.668, 2.817, 12.891], [8.533, 10.323, 11.597], [7.267, 3.893, 7.777], [9.726, 9.904, 8.995], [3.377, 4.308, 12.324], [4.418, 3.445, 8.226], [9.18, 8.419, 6.351], [9.658, 9.838, 5.675], [4.358, 3.107, 6.656], [4.987, 6.878, 5.644], [2.139, 1.494, 8.753], [1.375, 5.962, 11.854], [1.559, 10.446, 6.683], [4.917, 8.43, 12.201], [0.732, 6.16, 6.415], [6.57, 6.749, 6.134], [5.13, 7.932, 9.357], [3.713, 6.039, 6.306], [9.44, 8.628, 7.97], [3.912, 6.239, 7.91], [5.02, 2.495, 10.625], [4.28, 9.295, 9.49], [2.731, 6.798, 11.508], [8.556, 4.02, 8.732], [9.779, 0.637, 7.919], [4.872, 0.591, 12.563], [0.392, 6.967, 12.642], [2.232, 6.563, 5.913], [0.376, 2.219, 10.701], [5.487, 5.224, 9.763], [9.716, 9.384, 12.18], [8.52, 3.254, 10.156], [9.703, 7.786, 11.927], [7.074, 5.351, 5.484], [8.817, 5.601, 9.055], [9.667, 3.631, 12.661], [9.993, 3.36, 6.246], [0.636, 5.406, 10.512], [2.673, 1.103, 11.184], [3.708, 4.437, 5.958], [0.606, 10.193, 9.86], [3.584, 1.677, 6.567], [1.904, 4.776, 12.809], [7.146, 3.866, 6.152], [3.27, 4.238, 10.674], [3.058, 9.064, 10.536], [8.473, 10.099, 9.988], [3.304, 8.241, 11.923], [5.812, 2.971, 5.922], [0.794, 0.393, 19.882], [0.708, 6.713, 23.463], [7.711, 6.713, 23.456], [4.211, 0.094, 21.986], [5.96, 2.759, 23.086], [7.71, 0.096, 21.987], [5.96, 4.229, 21.694], [9.463, 6.758, 21.501], [9.46, 2.758, 23.093], [4.368, 2.675, 18.993], [5.554, 9.478, 19.209], [7.168, 0.159, 19.755], [0.497, 9.794, 17.988], [5.962, 6.757, 21.501], [9.461, 4.23, 21.702], [4.07, 0.879, 16.29], [9.637, 0.765, 17.964], [7.176, 2.356, 17.226], [6.359, 1.941, 19.145], [7.711, 5.344, 21.983], [7.706, 3.906, 23.514], [7.994, 2.87, 19.592], [0.711, 5.346, 21.989], [5.981, 5.174, 14.168], [3.431, 7.493, 15.091], [4.38, 7.871, 19.457], [8.433, 4.218, 16.812], [2.69, 1.457, 19.38], [2.314, 0.379, 17.711], [1.222, 2.936, 19.377], [2.457, 1.51, 21.504], [2.459, 9.482, 21.702], [9.795, 2.002, 19.402], [1.082, 8.009, 18.863], [4.414, 5.404, 15.692], [0.708, 0.096, 21.989], [5.962, 1.506, 21.503], [5.905, 6.31, 19.316], [2.457, 6.76, 21.505], [6.586, 3.832, 15.632], [4.21, 5.345, 21.985], [4.604, 5.226, 12.8], [4.212, 6.711, 23.459], [5.719, 1.591, 15.418], [9.46, 9.481, 21.697], [4.211, 3.904, 23.512], [4.12, 0.16, 19.976], [5.961, 9.478, 21.696], [4.016, 4.323, 17.558], [8.957, 5.953, 17.542], [4.108, 5.348, 19.791], [0.71, 1.464, 23.464], [5.338, 0.275, 17.746], [9.57, 6.677, 19.3], [2.46, 2.758, 23.089], [10.4, 9.054, 16.232], [7.709, 9.155, 23.514], [0.707, 9.156, 23.514], [0.701, 5.644, 19.888], [9.116, 4.156, 14.976], [2.501, 6.663, 19.264], [2.459, 8.009, 23.09], [4.211, 9.153, 23.513], [0.711, 3.906, 23.516], [9.045, 8.06, 14.547], [7.711, 1.464, 23.463], [3.413, 9.872, 15.231], [4.21, 1.462, 23.458], [2.46, 4.231, 21.7], [9.46, 1.509, 21.507], [5.961, 8.007, 23.086], [9.459, 8.008, 23.087], [6.962, 6.841, 14.457], [3.744, 6.571, 16.031], [6.452, 2.517, 16.032], [1.963, 4.712, 17.963], [7.482, 4.293, 13.228], [8.303, 7.185, 12.519], [8.034, 8.76, 16.534], [9.094, 8.577, 18.675], [9.202, 8.636, 15.77], [3.139, 8.738, 14.559], [8.06, 7.375, 13.869], [0.964, 3.879, 18.372], [6.796, 8.018, 18.393], [8.006, 8.481, 17.842], [10.183, 3.613, 17.876], [8.747, 4.023, 13.625], [5.967, 4.88, 17.978], [3.45, 6.597, 17.376], [3.468, 2.75, 16.518], [7.786, 5.828, 19.917]]}, "structure_after_r2SCAN": {"cell_angstrom": [10.5, 10.5, 29.0], "elements": "Si Si Si Si O Si O O O O O O O O Si O Si O O O O Si Si O Si O Si Si O Si O Si O O Si O O Si Si O Si O O O Si O Si O O O O O O O O Si O O O Si O O O O O O Si O O O Si O O O O Hf Hf Hf O O Hf O Hf O Hf O O Hf O O Hf Hf O O Hf Hf O O Hf Hf O O O O Hf O O Hf O Hf O O Hf O O O O O O O Hf O O O O Hf Hf O O O O O Hf Hf O O O O O O O O Hf Hf O B B O O O O O B B B B O B O B O O O O", "tags": "10110101010010101001100110010000001010010001110011011111001011010101111012222222211112211112212111111122111221212121221211121121221112221212222211111111111111111111", "positions_angstrom": [[5.558, 9.869, 11.837], [0.029, 0.477, 6.475], [4.024, 1.732, 11.74], [1.403, 1.102, 10.147], [0.359, 4.674, 5.835], [9.438, 2.659, 11.338], [9.82, 3.483, 7.857], [8.71, 1.348, 11.956], [0.684, 6.24, 8.045], [7.101, 9.806, 12.233], [0.181, 1.954, 5.823], [3.672, 9.9, 8.127], [9.918, 7.601, 10.272], [10.15, 7.222, 5.846], [4.551, 3.853, 9.775], [7.643, 7.976, 5.924], [10.265, 6.241, 9.396], [6.54, 6.491, 7.722], [8.519, 3.264, 5.555], [5.33, 10.233, 10.256], [2.454, 8.888, 13.172], [5.299, 6.483, 8.734], [2.772, 0.63, 7.525], [3.587, 2.821, 12.863], [8.488, 10.314, 11.579], [7.267, 3.893, 7.777], [9.726, 9.904, 8.995], [3.292, 4.294, 12.254], [4.418, 3.445, 8.226], [9.18, 8.419, 6.351], [9.658, 9.838, 5.675], [4.358, 3.107, 6.656], [4.987, 6.878, 5.644], [2.139, 1.494, 8.753], [1.292, 5.96, 11.86], [1.559, 10.446, 6.683], [4.808, 8.464, 12.212], [0.732, 6.16, 6.415], [6.57, 6.749, 6.134], [5.144, 7.935, 9.363], [3.713, 6.039, 6.306], [9.44, 8.628, 7.97], [3.912, 6.239, 7.91], [4.987, 2.514, 10.637], [4.272, 9.282, 9.476], [2.634, 6.815, 11.52], [8.556, 4.02, 8.732], [9.779, 0.637, 7.919], [4.842, 0.615, 12.577], [0.277, 6.924, 12.654], [2.232, 6.563, 5.913], [0.36, 2.212, 10.696], [5.46, 5.226, 9.772], [9.669, 9.372, 12.158], [8.498, 3.236, 10.14], [9.641, 7.777, 11.89], [7.074, 5.351, 5.484], [8.817, 5.601, 9.055], [9.626, 3.632, 12.628], [9.993, 3.36, 6.246], [0.592, 5.387, 10.511], [2.649, 1.071, 11.186], [3.708, 4.437, 5.958], [0.593, 10.191, 9.868], [3.584, 1.677, 6.567], [1.843, 4.766, 12.787], [7.146, 3.866, 6.152], [3.191, 4.214, 10.61], [3.009, 9.038, 10.46], [8.452, 10.097, 9.969], [3.202, 8.273, 11.875], [5.812, 2.971, 5.922], [0.617, 0.444, 19.703], [0.529, 6.767, 23.279], [7.532, 6.766, 23.272], [4.032, 0.148, 21.801], [5.781, 2.812, 22.902], [7.532, 0.149, 21.803], [5.782, 4.283, 21.509], [9.284, 6.811, 21.316], [9.281, 2.812, 22.908], [4.2, 2.733, 18.842], [5.376, 9.527, 19.034], [6.999, 0.205, 19.581], [0.349, 9.858, 17.812], [5.783, 6.81, 21.316], [9.282, 4.283, 21.518], [3.922, 0.902, 16.106], [9.488, 0.836, 17.771], [7.003, 2.403, 17.09], [6.181, 1.99, 18.999], [7.532, 5.397, 21.799], [7.528, 3.96, 23.329], [7.817, 2.917, 19.439], [0.532, 5.399, 21.804], [5.896, 5.197, 14.013], [3.234, 7.435, 14.868], [4.201, 7.92, 19.256], [8.254, 4.285, 16.689], [2.523, 1.51, 19.194], [2.152, 0.421, 17.54], [1.057, 2.981, 19.195], [2.278, 1.563, 21.319], [2.28, 9.536, 21.518], [9.621, 2.049, 19.219], [0.917, 8.055, 18.679], [4.289, 5.401, 15.517], [0.53, 0.15, 21.805], [5.783, 1.56, 21.319], [5.743, 6.365, 19.121], [2.278, 6.814, 21.321], [6.462, 3.847, 15.458], [4.032, 5.398, 21.8], [4.534, 5.225, 12.653], [4.033, 6.764, 23.275], [5.574, 1.62, 15.266], [9.281, 9.534, 21.513], [4.032, 3.957, 23.327], [3.944, 0.21, 19.794], [5.782, 9.532, 21.512], [3.848, 4.352, 17.393], [8.76, 6.034, 17.378], [3.94, 5.403, 19.609], [0.531, 1.517, 23.28], [5.155, 0.33, 17.588], [9.404, 6.743, 19.129], [2.281, 2.811, 22.905], [10.24, 9.118, 16.078], [7.53, 9.208, 23.329], [0.528, 9.209, 23.33], [0.521, 5.688, 19.698], [9.003, 4.246, 14.89], [2.33, 6.702, 19.057], [2.28, 8.062, 22.906], [4.032, 9.206, 23.329], [0.532, 3.96, 23.332], [8.905, 8.104, 14.405], [7.532, 1.517, 23.278], [3.296, 9.8, 15.181], [4.031, 1.515, 23.274], [2.282, 4.284, 21.516], [9.281, 1.563, 21.322], [5.782, 8.06, 22.902], [9.28, 8.061, 22.902], [6.828, 6.883, 14.33], [3.592, 6.556, 15.831], [6.311, 2.543, 15.882], [1.795, 4.756, 17.787], [7.428, 4.361, 13.091], [8.197, 7.19, 12.393], [7.87, 8.838, 16.365], [8.924, 8.64, 18.513], [9.044, 8.702, 15.614], [2.979, 8.725, 14.437], [7.928, 7.404, 13.735], [0.789, 3.941, 18.214], [6.632, 8.078, 18.218], [7.842, 8.548, 17.672], [9.992, 3.695, 17.748], [8.677, 4.077, 13.535], [5.818, 4.917, 17.807], [3.298, 6.61, 17.177], [3.307, 2.763, 16.395], [7.609, 5.891, 19.744]]}, "notes_on_the_results": {"known_limit": "The melt's height was fixed by an assumed volume for each oxide, mostly near its crystal's, so the added thickness largely repeats that input, and says little about which volumes suit a glass. Also, the blank's own HfO₂ opens about two Si–O–Si bridges a cell, and leaves about four more oxygens on one Si, so a gain in bridges against the blank needn't mean that a layer makes any. "}, "run_times": ["melt and quench of 2 cells with the learned potential PET-MAD, 64 runs (164 atoms): 2,351 to 4,803 s each on 4 vCPUs (AMD EPYC, Intel Xeon).", "r²SCAN relaxation, 128 runs (164 atoms): 96 to 655 s each on 16 vCPUs (AMD EPYC, Intel Xeon).", "HSE06 single point, 4 runs (164 atoms): 414 to 902 s each on 16 vCPUs (AMD EPYC, Intel Xeon)."]}